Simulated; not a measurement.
{"material": "amorphous SiO₂/largely crystalline HfO₂ with an oxide layer of 50% Ca and 50% Pb", "family": "dipole layers between amorphous silica and largely crystalline hafnia", "design": {"dopant": "Ca", "codopant": "Pb", "share": 50}, "added_cations_1e14_per_cm2": {"Ca": 3.63, "Pb": 3.63}, "method": "Learned potentials made this structure. NEP89 quenched the two films, and PET-MAD relaxed them, and then, with every mass set to 25 u, melted the middle of the stack at 5000 K, held it at 3200 K for 4.5 ps, cooled it to 1400 K in 9 ps and then to 100 K, and relaxed it. r²SCAN at 500 eV (PAW, Γ point, dipole correction) then relaxed it for up to 12 steps, towards 0.12 eV/Å. Atoms tagged 0 stayed where the potentials put them, and those tagged 2 moved as one body. The undoped stacks' and crystalline oxides' values were calculated beforehand in the DFT code, with the same PAW files. A threshold shift is the vacuum step of a blank, which is the same stack with a layer of HfO₂, less this stack's.", "check_against_measurements": "This method missed its check: for six elements, differences between mean shifts were 0.32 V off, where 0.25 was allowed and predicting no change gives 0.44. That supports a large change's direction, and not its size. The other quantities are unchecked. No measured shift was compared for Ca. No measured shift was compared for Pb.", "limits": "There is no silicon channel, gate metal or fixed charge, and the layer was put at the interface by hand. The potentials have no explicit long-range electrostatics. PET-MAD's energies favour large dipoles more than r²SCAN's do, so it probably exaggerates differences between layers. The slab's free faces can set its gap. The melt's height is fixed by an assumed volume for each oxide, which the added thickness mostly repeats.", "note": "This is one small glass. Its step scatters from glass to glass by 0.6 to 1.2 V, depending on the layer, so only the mean of many is a prediction. A state's shares are as the DFT code divides it among the atoms, and another division would give other shares.", "zero_of_the_shifts": "The blank only adds HfO₂ to HfO₂, which should shift nothing, yet its vacuum step lies 0.26 ± 0.05 V from that of the stack with no layer, for an unknown cause. So the zero of these shifts is unsure by about that much, and those from the blank were mostly more negative than the measured ones.", "threshold_shift_of_all_cells_V": {"mean": -0.841, "standard_error": 0.073, "cells": 128, "mean_from_the_stack_with_no_layer": -0.576}, "r2SCAN": {"vacuum_step_hafnia_less_silica_eV": -0.579, "slab_gap_eV": 3.262, "highest_filled_state_shares": {"O": 0.72, "Si": 0.01, "Hf": 0.02, "Ca": 0.02, "Pb": 0.24}, "lowest_empty_state_shares": {"O": 0.41, "Si": 0.02, "Hf": 0.02, "Ca": 0.07, "Pb": 0.48}, "threshold_shift_V": -1.098, "largest_force_left_eV_per_angstrom": 0.079, "dopants": {"Ca": {"effective_coordination_number": 4.08, "oxygen_bond_angstrom": 2.302, "share_of_its_oxygens_on_Si": 0.21, "share_of_its_oxygens_on_Hf": 0.79}, "Pb": {"effective_coordination_number": 3.92, "oxygen_bond_angstrom": 2.398, "share_of_its_oxygens_on_Si": 0.5, "share_of_its_oxygens_on_Hf": 0.5}}, "Si_O_Si_bridges": 45, "oxygens_on_one_Si": 6, "O_O_bonds": 0}, "structure_from_the_learned_potentials": {"cell_angstrom": [10.5, 10.5, 29.0], "elements": "O O O O Si O O Si Si Si O O Si O O O O Si Si O O O O O Si Si O Si O O O O O Si Si Si O Si Si Si Si O O O O O O Si O O O O O O O O O O Si Si Si O O Si O O Si O O O Si O O O Hf O O Hf O O O Hf O O Hf O Hf Hf O O O O Hf Hf Hf O O O Hf Hf O O O O O O O Hf Hf Hf Hf O O Hf Hf O O O O Hf O O Hf Hf O Hf O Hf O O O Hf O O O O O O Hf O O O O O O Ca O Ca O O O O Pb Ca Pb Ca O Pb Pb O", "tags": "0100101111100111011011101001101010000000011100100110101000010000011011102121121212222122211211122112222222111111122211111211211212121212222212111111111111111111", "positions_angstrom": [[6.782, 2.084, 7.383], [9.573, 8.348, 10.627], [2.41, 1.189, 8.181], [6.141, 0.869, 5.144], [1.371, 6.029, 11.935], [6.708, 7.78, 6.412], [4.724, 7.983, 11.688], [9.46, 2.251, 11.119], [9.993, 5.012, 9.634], [6.225, 8.569, 11.876], [2.695, 3.317, 12.428], [4.824, 8.987, 5.265], [7.979, 6.825, 6.83], [4.713, 1.919, 11.698], [4.756, 6.046, 9.841], [0.751, 5.541, 10.506], [10.348, 5.186, 8.066], [2.73, 0.341, 9.528], [8.433, 7.527, 9.806], [9.706, 1.882, 7.786], [2.349, 1.462, 10.646], [8.878, 7.019, 12.847], [8.668, 5.909, 10.083], [5.014, 4.557, 7.581], [5.348, 0.758, 10.794], [10.426, 5.354, 6.45], [1.465, 5.712, 5.998], [1.188, 3.316, 13.075], [2.051, 9.397, 9.278], [2.702, 5.34, 8.276], [9.507, 3.554, 10.12], [10.083, 3.88, 5.894], [8.17, 2.109, 12.053], [9.359, 0.531, 8.62], [7.016, 2.098, 5.771], [4.957, 0.007, 5.872], [5.346, 5.989, 5.322], [6.513, 0.741, 8.24], [1.21, 9.049, 7.904], [5.143, 7.518, 5.932], [9.977, 2.309, 6.24], [7.05, 7.935, 10.578], [9.83, 9.561, 13.111], [0.846, 4.926, 13.04], [9.336, 6.486, 5.955], [7.905, 10.429, 8.259], [4.234, 10.432, 9.97], [2.366, 6.455, 7.149], [0.948, 1.643, 5.905], [6.23, 10.215, 11.633], [6.277, 1.402, 9.673], [7.331, 5.355, 7.019], [0.902, 7.524, 12.341], [8.602, 1.874, 5.431], [3.796, 3.627, 9.9], [1.222, 7.476, 7.694], [6.362, 3.542, 5.37], [3.753, 7.246, 6.795], [2.174, 0.802, 6.585], [4.521, 6.375, 11.437], [5.979, 4.816, 6.3], [10.334, 9.829, 8.179], [5.356, 10.391, 7.47], [4.13, 4.898, 8.897], [1.809, 9.721, 6.556], [2.982, 6.045, 11.84], [3.361, 2.655, 11.133], [3.577, 0.885, 5.764], [9.581, 0.928, 10.168], [5.595, 5.599, 12.344], [9.869, 8.143, 12.277], [8.545, 7.534, 8.15], [7.65, 5.565, 22.03], [7.842, 6.981, 18.071], [2.398, 6.684, 22.326], [2.351, 6.924, 20.18], [2.423, 0.343, 16.262], [9.4, 1.432, 22.328], [7.639, 9.677, 18.077], [7.648, 8.091, 21.838], [7.892, 4.435, 18.071], [4.148, 4.1, 23.426], [4.14, 2.843, 21.843], [5.898, 8.056, 23.789], [2.398, 1.435, 22.328], [9.375, 6.938, 20.21], [5.9, 6.682, 22.321], [4.147, 9.349, 23.424], [2.401, 5.25, 23.856], [4.07, 1.732, 18.199], [9.365, 9.467, 19.913], [0.645, 8.09, 21.84], [7.639, 8.34, 19.72], [2.376, 0.317, 18.322], [4.153, 2.933, 19.778], [5.901, 5.248, 23.85], [0.646, 2.841, 21.845], [5.684, 7.483, 16.368], [5.865, 0.391, 18.417], [5.899, 1.433, 22.326], [9.399, 2.805, 23.798], [2.396, 8.057, 23.796], [5.898, 10.497, 23.853], [2.399, 10.499, 23.854], [4.148, 0.318, 22.034], [7.648, 2.84, 21.842], [5.858, 4.634, 16.362], [9.451, 5.631, 18.657], [7.612, 3.15, 19.717], [0.651, 3.025, 19.708], [4.185, 8.192, 19.69], [2.417, 9.396, 19.83], [5.888, 9.443, 19.916], [0.648, 9.346, 23.425], [7.649, 9.345, 23.423], [9.399, 10.495, 23.854], [0.519, 4.419, 18.097], [0.572, 6.978, 18.201], [6.014, 6.92, 20.101], [9.398, 0.453, 18.3], [7.54, 1.747, 18.31], [7.649, 0.316, 22.036], [2.248, 5.765, 18.351], [6.089, 5.777, 17.997], [9.398, 8.054, 23.792], [0.62, 8.391, 19.704], [2.549, 4.158, 19.549], [7.65, 4.099, 23.423], [5.876, 1.714, 20.204], [9.397, 5.248, 23.852], [5.954, 0.54, 16.369], [0.649, 4.097, 23.429], [2.358, 1.671, 20.199], [5.897, 2.808, 23.794], [4.18, 9.583, 18.069], [0.649, 0.314, 22.035], [0.65, 5.563, 22.036], [2.397, 2.807, 23.8], [9.4, 6.682, 22.323], [4.14, 8.093, 21.84], [9.442, 1.717, 20.054], [4.147, 5.567, 22.035], [0.79, 1.778, 18.129], [2.814, 5.072, 16.576], [5.722, 4.19, 19.369], [4.37, 9.626, 15.854], [1.111, 2.644, 14.522], [0.498, 0.424, 15.037], [0.568, 9.743, 18.091], [0.241, 2.438, 12.102], [9.409, 4.229, 20.104], [9.227, 0.894, 16.31], [7.799, 5.146, 12.44], [7.292, 2.433, 16.271], [7.888, 0.276, 13.449], [1.971, 3.015, 16.506], [4.148, 6.621, 18.343], [7.645, 8.378, 16.035], [4.463, 5.834, 15.143], [6.725, 8.608, 13.394]]}, "structure_after_r2SCAN": {"cell_angstrom": [10.5, 10.5, 29.0], "elements": "O O O O Si O O Si Si Si O O Si O O O O Si Si O O O O O Si Si O Si O O O O O Si Si Si O Si Si Si Si O O O O O O Si O O O O O O O O O O Si Si Si O O Si O O Si O O O Si O O O Hf O O Hf O O O Hf O O Hf O Hf Hf O O O O Hf Hf Hf O O O Hf Hf O O O O O O O Hf Hf Hf Hf O O Hf Hf O O O O Hf O O Hf Hf O Hf O Hf O O O Hf O O O O O O Hf O O O O O O Ca O Ca O O O O Pb Ca Pb Ca O Pb Pb O", "tags": "0100101111100111011011101001101010000000011100100110101000010000011011102121121212222122211211122112222222111111122211111211211212121212222212111111111111111111", "positions_angstrom": [[6.782, 2.084, 7.383], [9.694, 8.245, 10.533], [2.41, 1.189, 8.181], [6.141, 0.869, 5.144], [1.437, 5.892, 11.893], [6.708, 7.78, 6.412], [4.786, 7.879, 11.701], [9.438, 2.288, 11.089], [9.972, 4.964, 9.612], [6.274, 8.523, 11.877], [2.776, 3.314, 12.37], [4.824, 8.987, 5.265], [7.979, 6.825, 6.83], [4.746, 1.872, 11.688], [4.803, 6.064, 9.769], [0.744, 5.404, 10.502], [10.348, 5.186, 8.066], [2.762, 0.32, 9.512], [8.473, 7.489, 9.792], [9.706, 1.882, 7.786], [2.401, 1.427, 10.638], [8.988, 6.978, 12.777], [8.658, 5.871, 10.059], [5.014, 4.557, 7.581], [5.374, 0.686, 10.809], [10.426, 5.354, 6.45], [1.465, 5.712, 5.998], [1.251, 3.225, 12.97], [2.063, 9.388, 9.265], [2.702, 5.34, 8.276], [9.417, 3.516, 10.004], [10.083, 3.88, 5.894], [8.248, 2.344, 12.153], [9.359, 0.531, 8.62], [7.016, 2.098, 5.771], [4.957, 0.007, 5.872], [5.346, 5.989, 5.322], [6.513, 0.741, 8.24], [1.21, 9.049, 7.904], [5.143, 7.518, 5.932], [9.977, 2.309, 6.24], [7.123, 7.94, 10.586], [10.088, 9.461, 12.94], [0.91, 4.837, 13.038], [9.336, 6.486, 5.955], [7.905, 10.429, 8.259], [4.258, 10.388, 9.951], [2.366, 6.455, 7.149], [0.948, 1.643, 5.905], [6.184, 10.146, 11.691], [6.302, 1.351, 9.697], [7.331, 5.355, 7.019], [1.031, 7.405, 12.255], [8.602, 1.874, 5.431], [3.846, 3.599, 9.862], [1.222, 7.476, 7.694], [6.362, 3.542, 5.37], [3.753, 7.246, 6.795], [2.174, 0.802, 6.585], [4.573, 6.296, 11.371], [5.979, 4.816, 6.3], [10.334, 9.829, 8.179], [5.356, 10.391, 7.47], [4.13, 4.898, 8.897], [1.809, 9.721, 6.556], [3.042, 5.917, 11.728], [3.423, 2.623, 11.093], [3.577, 0.885, 5.764], [9.48, 0.923, 10.184], [5.629, 5.418, 12.207], [10.024, 8.05, 12.164], [8.545, 7.534, 8.15], [8.146, 5.128, 21.246], [8.414, 6.599, 17.391], [2.895, 6.247, 21.543], [2.826, 6.5, 19.406], [3.028, -0.008, 15.502], [9.897, 0.995, 21.544], [8.117, 9.322, 17.352], [8.144, 7.654, 21.054], [8.333, 4.077, 17.264], [4.645, 3.663, 22.643], [4.636, 2.407, 21.06], [6.395, 7.62, 23.006], [2.894, 0.998, 21.544], [9.913, 6.527, 19.458], [6.397, 6.246, 21.538], [4.644, 8.912, 22.641], [2.898, 4.813, 23.073], [4.546, 1.407, 17.388], [9.877, 9.062, 19.128], [1.142, 7.653, 21.057], [8.142, 7.96, 18.966], [2.888, -0.103, 17.569], [4.652, 2.538, 19.012], [6.398, 4.812, 23.066], [1.143, 2.404, 21.062], [6.342, 7.11, 15.907], [6.398, 0.005, 17.656], [6.396, 0.996, 21.543], [9.896, 2.368, 23.014], [2.892, 7.62, 23.012], [6.395, 10.06, 23.069], [2.896, 10.062, 23.07], [4.644, -0.119, 21.251], [8.145, 2.404, 21.059], [6.191, 4.395, 15.589], [9.943, 5.213, 17.914], [8.086, 2.758, 18.96], [1.141, 2.582, 18.925], [4.671, 7.801, 18.899], [2.922, 8.963, 19.049], [6.372, 9.026, 19.163], [1.145, 8.909, 22.641], [8.146, 8.908, 22.64], [9.896, 10.058, 23.071], [1.005, 4.008, 17.417], [1.048, 6.563, 17.413], [6.501, 6.497, 19.287], [9.875, 0.042, 17.55], [8.054, 1.408, 17.522], [8.146, -0.121, 21.252], [2.692, 5.318, 17.622], [6.596, 5.5, 17.29], [9.894, 7.617, 23.009], [1.118, 7.959, 18.919], [3.042, 3.729, 18.824], [8.147, 3.662, 22.639], [6.368, 1.282, 19.412], [9.894, 4.811, 23.068], [6.442, 0.333, 15.618], [1.146, 3.66, 22.646], [2.861, 1.219, 19.404], [6.394, 2.371, 23.011], [4.705, 9.223, 17.298], [1.146, -0.123, 21.251], [1.147, 5.126, 21.252], [2.894, 2.371, 23.016], [9.897, 6.245, 21.539], [4.637, 7.656, 21.057], [9.943, 1.287, 19.283], [4.644, 5.13, 21.252], [1.3, 1.359, 17.326], [3.249, 4.597, 15.867], [6.214, 3.769, 18.598], [4.973, 9.291, 15.034], [1.235, 2.358, 14.291], [1.017, 0.028, 14.498], [1.08, 9.337, 17.296], [0.332, 2.481, 11.879], [9.855, 3.801, 19.339], [9.623, 0.338, 15.55], [7.849, 5.002, 12.366], [7.389, 2.522, 15.7], [8.23, 0.212, 13.631], [2.821, 2.451, 15.804], [4.581, 6.23, 17.547], [8.291, 7.855, 15.287], [4.714, 5.802, 14.691], [6.706, 8.458, 13.414]]}, "run_times": ["melt and quench of 2 cells with the learned potential PET-MAD, 64 runs (160 atoms): 2,418 to 5,605 s each on 4 vCPUs (AMD EPYC, Intel Xeon).", "r²SCAN relaxation, 128 runs (160 atoms): 101 to 1,026 s each on 16 vCPUs (AMD EPYC, Intel Xeon).", "HSE06 single point, 4 runs (160 atoms): 413 to 654 s each on 16 vCPUs (AMD EPYC)."]}